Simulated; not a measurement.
{"formula": "SrMgSi", "space_group": "Pnma", "property": "phonon spectrum", "method": {"name": "harmonic phonons by finite displacements in r²SCAN", "program": "The DFT code for the forces and phonopy 4.13 for the interpolation, with our own scripts for the force constants and sums", "known_error": "In our tests of r²SCAN on insulators without moments, the highest optical frequency at Γ, without any longitudinal shift, was typically 1.3% from the measured one (91 crystals) and the entropy at 298 K 1.2% (62), with nine in ten within about 6 and 4%, but one soft polar mode was 30% too low."}, "notes": ["The force constants are from frozen waves at 9 distinct wavevectors, on a superlattice that is at least 18 Å across.", "The sums over the modes are given whether or not the crystal survives to each temperature, and leave out anharmonicity and thermal expansion.", "An instability between the calculated wavevectors could be missed, as could a weak one to a uniform strain.", "The Debye temperature is that of a Debye spectrum with the same mean frequency, and can lie far from the usual one, which rests on the sound waves.", "The dispersion's lines are in the reciprocal axes of the conventional cell, and run from Γ up to the wave that doubles the primitive cell. A point with * is interpolated, which is least sure for the lowest branches, and can make a real mode imaginary. Without the LO–TO splitting, its longitudinal modes may be too low at ζ = 0, and any interpolated point is less sure.", "Wavevectors q are in the reciprocal axes of the conventional cell.", "The remaining notes are on the crystal's structure and ground state.", "A real form can lie above another if it is made at high pressure or temperature. DFT can also misrank two forms, as r²SCAN puts rutile above anatase, and hcp Co above bcc."], "caution": "Some of these results are doubtful; see the notes after them.", "structure": {"cell": {"a": 7.82, "b": 4.597, "c": 8.476}, "sites": [["Sr", "4c", 0.0139, 0.25, 0.1843], ["Mg", "4c", 0.1427, 0.25, 0.5646], ["Si", "4c", 0.2824, 0.25, 0.8923]], "relaxed_in": "r²SCAN", "starting_structure": "a calculated one from the Materials Project"}, "values": {"has_imaginary_modes": false, "highest_frequency_cm-1": 301, "optical_frequencies_at_gamma_cm-1": [88, 89, 95, 100, 102, 105, 108, 110, 126, 154, 155, 159, 161, 166, 169, 179, 184, 194, 195, 204, 222, 224, 227, 234, 239, 245, 250, 259, 261, 268, 273, 273, 283], "frequencies_at_zone_boundary_cm-1": {"q = (0, 0, 1/2)": [60, 60, 69, 69, 78, 78, 101, 101, 102, 102, 115, 115, 162, 162, 164, 164, 178, 178, 179, 179, 194, 194, 208, 208, 228, 228, 236, 236, 256, 256, 265, 265, 268, 268, 290, 290], "q = (1/2, 0, 0)": [60, 60, 70, 70, 95, 95, 102, 102, 104, 104, 115, 115, 145, 145, 156, 156, 166, 166, 180, 180, 191, 191, 209, 209, 231, 231, 245, 245, 257, 257, 260, 260, 273, 273, 290, 290], "q = (1/2, 0, 1/2)": [73, 73, 82, 82, 86, 86, 90, 90, 111, 111, 112, 112, 155, 155, 160, 160, 171, 171, 180, 180, 190, 190, 202, 202, 228, 228, 232, 232, 266, 266, 267, 267, 267, 267, 290, 290], "q = (0, 1/2, 1/2)": [78, 78, 89, 89, 92, 92, 102, 102, 104, 104, 129, 129, 165, 165, 171, 171, 188, 188, 193, 193, 206, 206, 218, 218, 223, 223, 225, 225, 251, 251, 255, 255, 271, 271, 273, 273], "q = (1/2, 1/2, 1/2)": [84, 84, 84, 84, 98, 98, 98, 98, 111, 111, 111, 111, 167, 167, 167, 167, 188, 188, 188, 188, 212, 212, 212, 212, 228, 228, 228, 228, 258, 258, 258, 258, 269, 269, 269, 269], "q = (1/2, 1/2, 0)": [86, 86, 86, 86, 97, 97, 97, 97, 111, 111, 111, 111, 172, 172, 172, 172, 194, 194, 194, 194, 210, 210, 210, 210, 223, 223, 223, 223, 249, 249, 249, 249, 276, 276, 276, 276], "q = (0, 1/2, 0)": [88, 88, 88, 88, 93, 93, 105, 105, 111, 111, 113, 113, 170, 170, 175, 175, 187, 187, 194, 194, 212, 212, 213, 213, 221, 221, 226, 226, 242, 242, 255, 255, 262, 262, 284, 284]}, "dispersion_cm-1": {"(ζ, 0, 0)": {"ζ = 0": [0, 0, 0, 88, 89, 95, 100, 102, 105, 108, 110, 126, 154, 155, 159, 161, 166, 169, 179, 184, 194, 195, 204, 222, 224, 227, 234, 239, 245, 250, 259, 261, 268, 273, 273, 283], "ζ = 1/4*": [33, 38, 62, 79, 89, 92, 99, 101, 103, 107, 108, 128, 153, 154, 156, 158, 165, 175, 177, 183, 184, 198, 203, 217, 228, 231, 237, 246, 247, 252, 260, 261, 273, 273, 283, 285], "ζ = 1/2": [60, 60, 70, 70, 95, 95, 102, 102, 104, 104, 115, 115, 145, 145, 156, 156, 166, 166, 180, 180, 191, 191, 209, 209, 231, 231, 245, 245, 257, 257, 260, 260, 273, 273, 290, 290]}, "(0, ζ, 0)": {"ζ = 0": [0, 0, 0, 88, 89, 95, 100, 102, 105, 108, 110, 126, 154, 155, 159, 161, 166, 169, 179, 184, 194, 195, 204, 222, 224, 227, 234, 239, 245, 250, 259, 261, 268, 273, 273, 283], "ζ = 1/4*": [59, 66, 86, 90, 93, 93, 100, 100, 101, 107, 114, 115, 155, 159, 172, 178, 179, 184, 186, 192, 204, 204, 210, 214, 224, 225, 227, 230, 235, 243, 254, 257, 263, 275, 279, 298], "ζ = 1/2": [88, 88, 88, 88, 93, 93, 105, 105, 111, 111, 113, 113, 170, 170, 175, 175, 187, 187, 194, 194, 212, 212, 213, 213, 221, 221, 226, 226, 242, 242, 255, 255, 262, 262, 284, 284]}, "(0, 0, ζ)": {"ζ = 0": [0, 0, 0, 88, 89, 95, 100, 102, 105, 108, 110, 126, 154, 155, 159, 161, 166, 169, 179, 184, 194, 195, 204, 222, 224, 227, 234, 239, 245, 250, 259, 261, 268, 273, 273, 283], "ζ = 1/4*": [33, 38, 43, 82, 87, 90, 99, 99, 106, 107, 116, 117, 157, 160, 162, 167, 172, 174, 179, 181, 183, 205, 205, 210, 224, 228, 236, 238, 251, 253, 259, 265, 271, 272, 274, 291], "ζ = 1/2": [60, 60, 69, 69, 78, 78, 101, 101, 102, 102, 115, 115, 162, 162, 164, 164, 178, 178, 179, 179, 194, 194, 208, 208, 228, 228, 236, 236, 256, 256, 265, 265, 268, 268, 290, 290]}}, "density_of_states": {"bin_width_cm-1": 20, "percent_of_modes": [0, 0, 1, 4, 13, 13, 1, 3, 11, 10, 9, 12, 8, 9, 5, 0]}, "mean_frequency_cm-1": 177, "mean_frequency_by_element_cm-1": {"Sr": 108, "Mg": 211, "Si": 214}, "debye_temperature_of_the_mean_frequency_K": 340, "widest_gap_cm-1": 16, "branch_groups": [{"branches": 12, "range_cm-1": [0, 129], "kinetic_energy_percent": {"Sr": 87}}, {"branches": 24, "range_cm-1": [145, 301], "kinetic_energy_percent": {"Si": 48, "Mg": 46}}], "zero_point_energy_meV_per_atom": 33.0, "vibrational_free_energy_meV_per_atom": {"50 K": 33, "100 K": 29, "200 K": 12, "298 K": -16, "600 K": -145, "1000 K": -375}, "vibrational_entropy_J_per_K_mol_atoms": {"50 K": 2.8, "100 K": 10.0, "200 K": 22.9, "298 K": 31.9, "600 K": 48.7, "1000 K": 61.3}, "isochoric_heat_capacity_J_per_K_mol_atoms": {"50 K": 6.2, "100 K": 15.0, "200 K": 21.5, "298 K": 23.3, "600 K": 24.5, "1000 K": 24.8}, "isochoric_specific_heat_at_298_K_J_per_g_K": 0.499, "mean_on_site_force_constant_N_per_m": {"Sr": 68, "Mg": 68, "Si": 80}, "rms_displacement_along_one_axis_at_298_K_Å": {"Sr": 0.1, "Mg": 0.103, "Si": 0.093}, "rms_displacement_along_one_axis_at_0_K_Å": {"Sr": 0.045, "Mg": 0.061, "Si": 0.055}, "rms_displacement_by_axis_at_298_K_Å": {"Sr": {"a": 0.097, "b": 0.099, "c": 0.103}, "Mg": {"a": 0.105, "b": 0.098, "c": 0.107}, "Si": {"a": 0.092, "b": 0.085, "c": 0.1}}}, "ground_state": {"method": "r²SCAN", "program": "dft", "energy_above_hull_meV_per_atom": 12, "magnetic_order": "none"}, "notes_on_the_results": {"notes": ["With so small a gap the electrons are smeared by 0.15 eV, as a metal's are, which can put some of them across it.", "The band gap in r²SCAN is too small for Born charges, so the LO–TO splitting is left out near Γ, and the top of each band of modes may be too low. So may the highest frequency, and any gap between the bands may be too wide or not be real.", "The zone's boundary is listed only where a wave doubles the cell. The softest mode there has 73% of its kinetic energy on Sr, 14% on Mg and 13% on Si, and moves the atoms mostly along a. Sr moves furthest.", "The remaining notes are on the crystal's structure and ground state.", "The crystal lies 12 meV per atom above another structure of this formula, one built by analogy with a form of BaMgSi, in space group P4/nmm.", "In r²SCAN, a gap as narrow as this crystal's is often half the real one, or less."]}, "run_times": {"this_property": ["r²SCAN single point, 69 runs: from 13 s (12 atoms, 432 k-points) to 2.7 min (24 atoms, 216 k-points) on 16 vCPUs, summing to 84 min.", "phonopy, phonon spectrum and thermal properties from given force constants (12 atoms): 2 s on 4 vCPUs (AMD EPYC).", "phonopy, phonon density of states from given force constants (12 atoms): 2 s on 4 vCPUs (AMD EPYC).", "phonopy, phonon dispersion from given force constants (12 atoms): 2 s on 4 vCPUs (AMD EPYC).", "Together these used 22 vCPU-hours."]}}